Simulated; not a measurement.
{"material": "amorphous Sn₅₂Zn₂₈Ge₂₀ oxide", "family": "amorphous oxide semiconductors", "design": {"base": "Sn", "second": "Zn", "second_percent": 28, "third": "Ge", "third_percent": 20, "fourth": null, "fourth_percent": 0}, "nominal_atomic_percent": {"Ge": 7.35, "O": 63.24, "Sn": 19.12, "Zn": 10.29}, "method": "One cell of this glass, which learned potentials quenched from the melt and DFT then relaxed. One cell's values scatter about the glass's. Springs kept the hot anions from pairing. So fast a quench leaves more disorder than a real glass has, and the composition may really crystallise or unmix. VASP then calculated the cells in r²SCAN+rVV10 at one k-point, without spin. A cell counts as relaxed if no force is over 0.15 eV/Å. A learned potential proposes how the ions follow a strain or a field, and directions in which it slides are pinned. That can leave one cell's modulus a fifth too high. The moduli are Voigt's averages, an upper bound. Neighbours are counted within 1.32 times the cation's usual distance to its three nearest anions, and their means are over the cations. The mean bond length averages each kind of bond's median. The formation energy is from the elements' crystals and molecules, whose runs had their own cutoff and k-meshes, with no correction. The electrons' responses are plain r²SCAN's. ε∞ is from our DFT code, by perturbation theory on a 3×3×3 mesh, with the cells as VASP had relaxed them. The ions' part of κ is VASP's, with Born charges from a finite field at one k-point. The spectrum is VASP's, of independent electrons on a 3×3×3 mesh, with the empty bands raised by HSE06's shift. Tauc's line is fitted where α is 30,000 to 200,000 per cm, and no gap is given where it ends well below the cells' lowest transitions. The index is at 633 nm, from our DFT code's ε∞, with that spectrum's dispersion.", "check_against_measurements": {"summary": "Against measurements on dense films and bulk glasses of oxides and oxynitrides, this method's mean error, and its root-mean-square error in a change, were: density 1% low and 5% (45 cases); Young's modulus 18% low and 21% (29 cases); index 1% high and 3% (34 cases); dielectric constant κ 3% low and 37% (76 cases); Tauc gap 13% low and 23% (31 cases, and 1 with no value). Over amorphous materials of all sorts, they were 1% high and 2% for 50 bond lengths, and 1% high and 13% for 53 coordination numbers. No formation energy or thermal conductivity was compared. Those cases had ε∞ from VASP's finite field at one k-point, so the index and κ with our DFT code's ε∞ haven't been compared with measurements.", "properties": {"density": {"bar": "met", "least_change_taken_as_resolved": "12%"}, "Young's modulus": {"bar": "missed, with an error in a change of 21% (23% among films), against a bar of 11% and 64% for predicting no change", "least_change_taken_as_resolved": "26%"}, "refractive index": {"bar": "missed, with an error in a change of 4.1% among films, against a bar of 3.5% and 19% for predicting no change", "least_change_taken_as_resolved": "7%"}, "dielectric constant κ": {"bar": "missed, with an error in a change of 37% (45% among films), against a bar of 15% and 90% for predicting no change", "least_change_taken_as_resolved": "57%"}, "mean bond length": {"bar": "missed, with an error in a change of 2.7% among films, against a bar of 2% and 22% for predicting no change", "least_change_taken_as_resolved": "4%"}, "mean coordination number": {"bar": "missed, with an error in a change of 13% (15% among films), against a bar of 10% and 69% for predicting no change", "least_change_taken_as_resolved": "17%"}}}, "atoms_in_the_cell": {"Ge": 7, "O": 63, "Sn": 19, "Zn": 11}, "density_g_per_cm3": 5.937, "youngs_modulus_gpa": 120.319, "mean_coordination": 5.135, "mean_bond_length_angstrom": 2.002, "formation_energy_ev_per_atom": -1.707, "static_dielectric_constant": 12.173, "refractive_index": 2.035, "bulk_modulus_gpa": 98.536, "shear_modulus_gpa": 46.402, "electronic_dielectric_constant": 3.974, "hse06_gap_between_levels_at_gamma_ev": 2.585, "failures": [], "structure_from_the_learned_potential": {"cubic_cell_side_angstrom": 10.805, "positions_angstrom": {"Ge": [[2.086, 9.159, 3.599], [0.122, 0.588, 7.999], [5.781, 3.864, 4.549], [3.351, 4.069, 2.29], [1.766, 1.073, 2.97], [9.287, 7.654, 7.146], [8.004, 10.479, 6.96]], "O": [[1.973, 0.337, 8.392], [4.761, 8.927, 9.286], [7.06, 10.749, 9.941], [1.837, 8.356, 0.216], [0.444, 10.636, 6.39], [1.881, 2.583, 10.136], [6.043, 1.418, 1.572], [7.831, 7.919, 2.189], [4.497, 3.83, 0.744], [0.087, 3.573, 1.582], [7.78, 6.738, 7.414], [7.211, 4.884, 4.689], [8.413, 3.684, 6.753], [10.515, 0.47, 9.76], [2.438, 5.469, 6.338], [9.05, 0.991, 7.753], [8.937, 1.551, 0.801], [5.673, 9.182, 1.417], [6.572, 1.021, 7.137], [5.685, 10.046, 4.257], [10.67, 6.909, 6.32], [8.336, 10.486, 5.24], [0.863, 7.746, 3.363], [2.963, 2.317, 2.206], [8.012, 10.493, 2.523], [3.799, 3.946, 8.702], [7.974, 3.683, 2.581], [5.138, 7.133, 6.679], [6.607, 9.377, 7.443], [3.063, 6.428, 8.882], [5.353, 4.051, 6.302], [3.003, 2.569, 6.317], [3.116, 10.763, 3.413], [9.221, 9.326, 7.638], [2.168, 4.655, 3.524], [6.831, 2.763, 9.374], [0.714, 10.338, 3.553], [9.107, 1.941, 4.116], [1.071, 2.018, 4.267], [3.143, 8.2, 2.454], [9.554, 9.049, 0.327], [8.27, 5.522, 0.245], [4.194, 10.586, 6.775], [1.03, 0.761, 1.31], [4.766, 4.553, 3.33], [9.624, 3.073, 9.584], [10.721, 4.088, 5.761], [2.752, 8.732, 5.203], [9.758, 5.361, 3.584], [1.64, 8.484, 7.961], [5.581, 5.732, 8.922], [10.124, 7.101, 8.73], [10.633, 6.383, 0.992], [0.604, 2.264, 7.618], [3.684, 10.633, 0.751], [4.717, 6.884, 0.609], [0.728, 4.838, 8.561], [2.589, 5.305, 1.097], [6.192, 2.18, 4.342], [8.58, 7.799, 5.165], [6.014, 7.476, 4.077], [7.405, 7.978, 10.074], [4.337, 1.416, 9.31]], "Sn": [[0.095, 2.225, 0.2], [9.245, 7.153, 10.491], [7.49, 9.052, 3.922], [4.027, 5.324, 10.3], [8.972, 3.854, 4.676], [6.221, 7.593, 8.488], [4.193, 5.415, 7.33], [2.682, 2.322, 8.283], [1.28, 6.573, 7.835], [1.604, 6.935, 1.69], [3.902, 8.746, 0.378], [5.37, 10.721, 8.498], [8.32, 1.503, 9.687], [9.392, 4.817, 1.683], [10.127, 3.795, 7.752], [2.325, 9.869, 6.832], [7.75, 1.707, 2.56], [7.575, 9.462, 0.754], [1.804, 3.715, 5.215]], "Zn": [[5.582, 2.421, 10.784], [0.514, 9.859, 0.241], [10.282, 0.526, 4.785], [4.903, 0.009, 2.402], [4.696, 8.453, 5.112], [6.941, 6.565, 5.586], [3.027, 1.464, 0.332], [5.441, 0.737, 5.457], [5.945, 7.201, 2.122], [10.247, 7.019, 4.402], [6.674, 3.107, 7.492]]}}, "structure_relaxed_by_dft": {"cubic_cell_side_angstrom": 10.79, "positions_angstrom": {"Ge": [[2.09, 9.142, 3.597], [0.11, 0.586, 7.984], [5.775, 3.863, 4.528], [3.354, 4.062, 2.268], [1.76, 1.076, 2.974], [9.274, 7.652, 7.125], [7.985, 10.473, 6.944]], "O": [[1.963, 0.341, 8.383], [4.759, 8.91, 9.28], [7.05, 10.739, 9.918], [1.831, 8.331, 0.226], [0.446, 10.62, 6.369], [1.878, 2.588, 10.128], [6.025, 1.397, 1.571], [7.837, 7.892, 2.179], [4.497, 3.813, 0.738], [0.081, 3.562, 1.597], [7.774, 6.719, 7.413], [7.212, 4.878, 4.687], [8.402, 3.672, 6.744], [10.489, 0.471, 9.748], [2.43, 5.471, 6.326], [9.036, 0.998, 7.732], [8.912, 1.553, 0.801], [5.67, 9.162, 1.42], [6.561, 1.021, 7.128], [5.679, 10.027, 4.26], [10.674, 6.911, 6.31], [8.328, 10.461, 5.223], [0.859, 7.74, 3.358], [2.967, 2.307, 2.211], [8.008, 10.472, 2.52], [3.798, 3.933, 8.679], [7.943, 3.679, 2.56], [5.124, 7.127, 6.669], [6.595, 9.356, 7.427], [3.061, 6.421, 8.875], [5.338, 4.052, 6.281], [2.998, 2.578, 6.301], [3.116, 10.747, 3.434], [9.21, 9.324, 7.63], [2.175, 4.672, 3.504], [6.822, 2.77, 9.359], [0.713, 10.329, 3.55], [9.083, 1.938, 4.114], [1.064, 2.036, 4.265], [3.154, 8.169, 2.461], [9.546, 9.044, 0.329], [8.259, 5.512, 0.224], [4.181, 10.584, 6.77], [1.023, 0.759, 1.311], [4.769, 4.567, 3.307], [9.614, 3.084, 9.578], [10.708, 4.108, 5.76], [2.745, 8.71, 5.207], [9.744, 5.35, 3.575], [1.659, 8.482, 7.977], [5.583, 5.712, 8.903], [10.115, 7.094, 8.721], [10.618, 6.373, 0.997], [0.593, 2.273, 7.614], [3.649, 10.595, 0.761], [4.729, 6.855, 0.598], [0.749, 4.833, 8.563], [2.587, 5.293, 1.073], [6.171, 2.172, 4.326], [8.576, 7.792, 5.169], [6.011, 7.455, 4.069], [7.4, 7.971, 10.054], [4.327, 1.411, 9.303]], "Sn": [[0.094, 2.223, 0.206], [9.235, 7.151, 10.482], [7.473, 9.029, 3.911], [4.031, 5.302, 10.274], [8.968, 3.848, 4.678], [6.213, 7.579, 8.477], [4.184, 5.412, 7.313], [2.665, 2.322, 8.27], [1.277, 6.577, 7.834], [1.604, 6.909, 1.701], [3.901, 8.716, 0.384], [5.36, 10.702, 8.488], [8.312, 1.51, 9.663], [9.369, 4.809, 1.675], [10.111, 3.816, 7.749], [2.317, 9.859, 6.822], [7.735, 1.701, 2.553], [7.566, 9.452, 0.749], [1.799, 3.73, 5.198]], "Zn": [[5.571, 2.391, 10.765], [0.523, 9.845, 0.253], [10.247, 0.511, 4.771], [4.882, 0.005, 2.406], [4.69, 8.439, 5.106], [6.929, 6.55, 5.588], [3.026, 1.453, 0.327], [5.409, 0.743, 5.446], [5.948, 7.156, 2.118], [10.236, 7.006, 4.393], [6.655, 3.119, 7.48]]}}, "run_times": ["r²SCAN response to a field in our DFT code, 4 runs (98 to 101 atoms): 28 to 38 s each on one H100."]}